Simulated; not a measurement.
{"material": "amorphous Fe₆₇Ti₁₉Zr₁₄", "nominal_atomic_percent": {"Fe": 67.0, "Ti": 19.0, "Zr": 14.0}, "how_its_cells_were_made": "The learned potential PET-OMat-S 1.0 cooled 4 melts of about 100 atoms (starting temperature 1600 to 1700 K) at 12 to 39 K/ps, with its pressure corrected to DFT's, to 45% of their starting temperature, and then to 300 K in a few ps. VASP, in r²SCAN at one k-point, with collinear spin from a ferromagnetic start, then relaxed each glass's atoms and volume at 0 K. So fast a quench leaves more disorder than a real glass has, and the composition may really crystallise or unmix.", "cell": "Number 4 of 4. One cell's values scatter about the glass's.", "atoms_in_the_cell": {"Fe": 67, "Ti": 19, "Zr": 14}, "structure": {"method": "A learned potential's quench, relaxed in r²SCAN by VASP.", "cubic_cell_side_angstrom": 11.256, "positions_angstrom": {"Fe": [[3.38, 5.86, 5.31], [5.03, 2.41, 2.31], [6.86, 10.46, 7.84], [8.84, 9.85, 5.38], [0.86, 7.81, 11.24], [0.74, 8.65, 2.79], [1.26, 6.27, 6.66], [7.63, 6.54, 2.85], [1.36, 0.62, 6.03], [8.81, 10.91, 9.24], [7.72, 1.88, 2.12], [6.63, 2.13, 4.51], [6.11, 0.18, 2.62], [1.09, 3.51, 1.5], [7.02, 4.67, 5.18], [5.02, 3.4, 6.23], [10.92, 2.31, 6.48], [3.24, 6.95, 0.49], [10.04, 10.02, 3.2], [10.72, 4.59, 2.8], [11.13, 10.07, 1.04], [7.43, 8.0, 0.7], [11.24, 4.54, 5.36], [9.34, 3.84, 1.04], [9.55, 7.92, 4.27], [2.38, 10.38, 7.95], [5.52, 6.22, 3.96], [1.77, 6.6, 9.31], [10.44, 6.57, 8.95], [4.79, 0.54, 8.88], [10.47, 0.55, 4.84], [9.19, 5.55, 4.38], [3.08, 5.1, 7.84], [9.36, 4.33, 9.53], [10.55, 0.5, 10.63], [1.44, 0.95, 0.6], [11.12, 2.92, 10.76], [1.84, 4.66, 3.7], [10.94, 5.38, 11.13], [7.19, 8.61, 9.67], [0.62, 8.38, 8.27], [2.87, 8.65, 10.03], [4.89, 9.39, 9.09], [8.3, 0.35, 3.75], [5.03, 8.19, 5.22], [9.37, 4.56, 6.75], [7.11, 1.5, 8.89], [10.16, 6.83, 6.53], [5.91, 1.25, 6.77], [4.42, 9.99, 3.37], [3.52, 1.11, 7.02], [0.48, 2.51, 4.03], [5.18, 4.26, 0.16], [5.59, 6.57, 1.41], [3.37, 11.09, 10.56], [5.35, 5.82, 6.75], [3.31, 2.41, 0.3], [3.73, 0.42, 1.76], [6.63, 10.83, 10.27], [4.69, 10.25, 6.83], [2.34, 9.67, 1.06], [1.25, 6.1, 1.7], [4.52, 3.96, 4.13], [2.66, 2.43, 2.95], [7.11, 3.7, 10.12], [10.89, 11.06, 7.8], [6.16, 8.2, 7.4]], "Ti": [[7.12, 8.79, 3.15], [6.41, 10.5, 5.17], [7.48, 7.22, 5.57], [8.53, 0.75, 6.51], [8.56, 1.88, 10.98], [9.84, 2.1, 8.63], [7.39, 3.27, 7.23], [0.32, 4.46, 8.22], [7.99, 5.85, 11.18], [5.73, 1.51, 0.14], [2.94, 9.83, 5.33], [4.19, 1.13, 4.52], [9.01, 8.88, 7.57], [3.67, 4.74, 1.96], [0.95, 10.22, 10.05], [10.39, 1.47, 2.02], [9.14, 2.97, 4.38], [9.74, 8.67, 10.22], [0.52, 6.69, 4.23]], "Zr": [[0.22, 9.3, 5.71], [3.34, 7.79, 7.38], [2.33, 4.56, 10.55], [9.91, 7.36, 1.7], [1.69, 1.72, 8.96], [5.02, 6.59, 9.84], [5.08, 9.3, 0.7], [8.35, 10.52, 1.02], [2.3, 3.27, 6.01], [1.46, 11.17, 3.25], [4.73, 3.22, 8.84], [7.71, 6.1, 8.27], [6.9, 4.23, 2.35], [3.26, 7.61, 3.07]]}}, "density": {"method": "The volume that VASP's r²SCAN gave after the learned potential's quench.", "known_error": "Against 31 measured amorphous metals it was 3% high on average, and its root-mean-square error in a change was 9%.", "g_per_cm3": 6.9}}